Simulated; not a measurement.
{"formula": "MnRhPt2", "space_group": "P4/mmm", "property": "magnetic moments under pressure", "method": {"name": "r²SCAN, from cells of slightly less and more volume with the shape and atoms relaxed, at 0 K", "program": "dft", "known_error": "In our tests of r²SCAN on three strongly magnetic metals, the net moment's fall with pressure was within 12% of the measured one in two of them, but three times too small in YFe₂, and in 29 crystals whose d ln m/d ln V was 1 or more, another meta-GGA found no magnetic order in half, and typically differed by a factor of two in the rest."}, "notes": ["The values leave out spin–orbit coupling.", "The remaining notes are on the crystal's structure and ground state.", "r²SCAN can give a metal moments that are too large, or that the real one lacks, and can choose the wrong order."], "values": {"log_moment_slope_with_log_volume": 0.6, "hydrostatic_bulk_modulus_GPa": 223}, "structure": {"cell": {"a": 3.858, "c": 3.909}, "sites": [["Mn", "1a", 0, 0, 0], ["Rh", "1c", 0.5, 0.5, 0], ["Pt", "2e", 0, 0.5, 0.5]], "relaxed_in": "r²SCAN", "starting_structure": "a calculated one from the Open Quantum Materials Database"}, "ground_state": {"method": "r²SCAN", "program": "dft", "energy_above_hull_meV_per_atom": 10, "magnetic_order": "antiferromagnetic"}, "notes_on_the_results": {"notes": ["With 2% less and more volume (steps of 0.02 in ln V), and the shape and atoms relaxed, in the same magnetic order, the pressure changes by +4.69 and −4.23 GPa, which is a bulk modulus of 223 GPa. Each 1% of volume changes a by 0.32% and c by 0.36%.", "The integral of the spin density's size, which is 1.16 μB per atom, changes by −1.20% when squeezed and by +1.21% when stretched, so d ln m/d ln V is 0.60."]}, "run_times": {"this_property": ["r²SCAN relaxation in a fixed cell, 7 runs (8 atoms, 810 k-points, spin-polarised, 1 step): 11 to 16 s each on 16 vCPUs (AMD EPYC), summing to 88 s."]}}